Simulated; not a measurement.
{"formula": "La4CuMn3O12", "space_group": "P-1", "property": "plasma frequency and Fermi velocity", "method": {"name": "r²SCAN+U (U = 3 eV on Cu and 1.7 eV on Mn)", "program": "The DFT code and BoltzTraP2 26.3.1", "known_error": "In our tests on 28 metals, its plasma frequencies missed the measured ones by 13% in the median and were mostly too high, most of all in the magnets Fe and FeSn, at 1.7 and 2.6 times the measured."}, "notes": ["BoltzTraP2 interpolated the bands from 1156 irreducible k-points. The sums over the Fermi surface are at 300 K, without spin–orbit coupling. The plasma frequency is Drude's, unscreened. All electrons are taken to have one mean free path λ, which isn't calculated. Correlations that make electrons heavier are left out.", "These figures depend on the U, and this method can leave a real Mott insulator metallic.", "These are the figures of the magnetic order that is given, and can change much with that order.", "The remaining notes are on the crystal's structure and ground state.", "r²SCAN+U can choose the wrong magnetic order, or give one to a crystal that really has none."], "caution": "Some of these results are doubtful; see the notes after them.", "structure": {"cell": {"a": 5.551, "b": 5.591, "c": 7.732, "alpha": 90.21, "beta": 89.9, "gamma": 91.55}, "sites": [["La", "2i", 0.0088, 0.4616, 0.2463], ["La", "2i", 0.497, 0.968, 0.2464], ["Cu", "1a", 0, 0, 0], ["Mn", "1b", 0, 0, 0.5], ["Mn", "1e", 0.5, 0.5, 0], ["Mn", "1h", 0.5, 0.5, 0.5], ["O", "2i", 0.0695, 0.9896, 0.7479], ["O", "2i", 0.2333, 0.6968, 0.0387], ["O", "2i", 0.235, 0.71, 0.4631], ["O", "2i", 0.2735, 0.2154, 0.4614], ["O", "2i", 0.2976, 0.2215, 0.0393], ["O", "2i", 0.4245, 0.4873, 0.7552]], "relaxed_in": "r²SCAN+U (U = 3 eV on Cu and 1.7 eV on Mn)", "starting_structure": "a guess, made by putting other elements into another crystal's structure, and relaxing or resizing it with learned potentials"}, "values": {"plasma_frequency_eV": 1.04, "rms_fermi_velocity_1e5_m_per_s": 2.61, "resistivity_times_mean_free_path_1e-16_ohm_m2": 127, "lowest_plasma_frequency_eV": 0.55, "highest_plasma_frequency_eV": 1.42, "resistivity_times_mean_free_path_along_best_axis_1e-16_ohm_m2": 74.4, "resistivity_times_mean_free_path_along_worst_axis_1e-16_ohm_m2": 344, "spin_polarisation_of_current_percent": 100}, "ground_state": {"method": "r²SCAN+U", "program": "dft", "energy_above_hull_meV_per_atom": 0, "magnetic_order": "ferrimagnetic", "kind_of_order_is_decided_in_this_method": false}, "notes_on_the_results": {"notes": ["The plasma frequency is 1.42 eV along c, 0.96 along [110] and 0.55 at 2° from [1−10], with a root mean square of 1.04.", "The resistivity times λ is 74.4 × 10⁻¹⁶ Ω m² along c, 137 along [110] and 344 along [1−10], with a harmonic mean of 127.", "The mean plasma frequency is 1.04 eV for the majority spin and 0.00 eV for the minority spin, which add in squares. In these sums the two spins have 0.07 and 0.00 states per eV and atom. With one relaxation time, the current's spin polarisation is 100%, in favour of the majority spin.", "In this method it has few carriers, whose number rests on a slight overlap of the bands, so these figures are only rough.", "The remaining notes are on the crystal's structure and ground state.", "The crystal comes out as a metal with its U, which suits insulators: a U favours moments, and an order of charges or orbitals that would open a gap can be missed."]}, "run_times": {"this_property": ["r²SCAN+U single point with band energies, 7 runs (20 atoms, 378 k-points, spin-polarised): from 69 s (bands at 385 k-points) to 2.1 min (bands at 320 k-points) on 16 vCPUs (AMD EPYC), summing to 11 min.", "BoltzTraP2, band interpolation and Boltzmann transport, 3 runs (20 atoms, 4 bands): from 2 s (148 irreducible k-points) to 7 s (1,156 irreducible k-points) on 4 vCPUs (AMD EPYC), summing to 12 s.", "Together these used 3.0 vCPU-hours."]}}